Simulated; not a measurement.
{"formula": "Y2Cu2O5", "space_group": "Pnma", "property": "a calculation that gave no result", "of": {"calculation": "the electrons' response", "settings": {"functional": "hse06"}}, "method": {"name": "the electrons' response in HSE06, for the crystal as relaxed in r²SCAN", "program": "dft"}, "notes": ["The remaining notes are on the crystal's structure and ground state.", "A real form can lie above another if it is made at high pressure or temperature. DFT can also misrank two forms, as r²SCAN puts rutile above anatase, and hcp Co above bcc.", "r²SCAN can choose the wrong magnetic order, or give one to a crystal that really has none."], "caution": "The crystal's structure or ground state is in some doubt; see the notes after the results.", "structure": {"cell": {"a": 6.199, "b": 11.182, "c": 7.133}, "sites": [["Y", "8d", 0.2483, 0.0223, 0.1201], ["Cu", "4c", 0.4095, 0.25, 0.8811], ["Cu", "4c", 0.4301, 0.25, 0.352], ["O", "4c", 0.2509, 0.25, 0.1175], ["O", "8d", 0.0684, 0.5874, 0.3568], ["O", "8d", 0.0982, 0.588, 0.8882]], "relaxed_in": "r²SCAN", "starting_structure": "a measured one from the Crystallography Open Database"}, "ground_state": {"method": "r²SCAN", "program": "dft", "energy_above_hull_meV_per_atom": 47, "magnetic_order": "antiferromagnetic"}, "notes_on_the_results": {"notes": ["It was stopped before it finished.", "The remaining notes are on the crystal's structure and ground state.", "Another structure of this formula, a measured one (COD 1539599) in space group Pna2_1, lies 16 meV per atom below the crystal.", "Without a U, the gap in r²SCAN of a compound with moments on an open d shell can be several times too narrow."]}, "run_times": {"this_calculation": ["HSE06 single point, unfinished (72 atoms, 12 k-points, spin-polarised): 5.0 h on 16 vCPUs (AMD EPYC)."]}}